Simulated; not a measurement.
{"series": "Li on Si's site in 3C-SiC, at each charge, as a scatterer of heat", "what_changes": "the charge", "about": "These values are gathered from the members' own records, and the series may have further members that aren't given here. A pair of members is compared in the methods that have both. The methods disagree on it if two put it in opposite orders, each by more than any stated margin, and it's otherwise too close to tell if one is within that margin. Signs are counted likewise. A percentage is null where the mean size is within the margin. Agreement between methods doesn't show that they're right.", "quantities": [{"quantity": "the thermal resistivity that 1e20 defects per cm³ add at 300 K, in m K/kW", "methods_and_checks": ["Each value is from VASP's force constants in that method, our T-matrix for one defect, and phono3py's Boltzmann equation, with our own sum over the three lowest branches. HSE06 and PBEsol take part of their force constants from r²SCAN, so the three aren't independent. Scattering by free carriers is left out, and for dopants that give them the measured added resistivity is typically four times r²SCAN's. For other impurities r²SCAN's is typically off by a factor of 1.6, either way. Both missed our pass mark of 1.5. Defects nearly always lower the conductivity, so the tally of signs says little here."], "members": [{"member": "a charge of 0", "r²SCAN": 2.43, "HSE06": 2.53, "PBEsol": 2.52}, {"member": "a charge of −1", "note": "It's rough in every method, for a reason that its own record gives.", "r²SCAN": 2.47, "HSE06": 2.58, "PBEsol": 2.8}], "agreement": {"all methods": {"on_each_member's_sign": {"agree": 2, "disagree": 0}, "on_each_pair's_order": {"agree": 1, "disagree": 0}}, "HSE06 against r²SCAN": {"on_each_member's_sign": {"agree": 2, "disagree": 0}, "on_each_pair's_order": {"agree": 1, "disagree": 0}, "mean_difference": 0.105, "mean_absolute_difference_as_percent_of_the_mean_size": 4.3, "mean_absolute_difference_in_changes_between_members_as_percent_of_their_mean_size": 25.0}, "PBEsol against r²SCAN": {"on_each_member's_sign": {"agree": 2, "disagree": 0}, "on_each_pair's_order": {"agree": 1, "disagree": 0}, "mean_difference": 0.21, "mean_absolute_difference_as_percent_of_the_mean_size": 8.6, "mean_absolute_difference_in_changes_between_members_as_percent_of_their_mean_size": 600.0}}}, {"quantity": "the fall in the conductivity, as a mean over directions, at 300 K with 1e20 defects per cm³, in per cent", "methods_and_checks": ["Each value is from VASP's force constants in that method, our T-matrix for one defect, and phono3py's Boltzmann equation, with our own sum over the three lowest branches. HSE06 and PBEsol take part of their force constants from r²SCAN, so the three aren't independent. Scattering by free carriers is left out, and for dopants that give them the measured added resistivity is typically four times r²SCAN's. For other impurities r²SCAN's is typically off by a factor of 1.6, either way. Both missed our pass mark of 1.5. Defects nearly always lower the conductivity, so the tally of signs says little here."], "members": [{"member": "a charge of 0", "r²SCAN": 53.6, "HSE06": 56.7, "PBEsol": 53.8}, {"member": "a charge of −1", "note": "It's rough in every method, for a reason that its own record gives.", "r²SCAN": 54.1, "HSE06": 57.1, "PBEsol": 56.4}], "agreement": {"margin": 1.0, "all methods": {"on_each_member's_sign": {"agree": 2, "disagree": 0}, "on_each_pair's_order": {"agree": 0, "disagree": 0, "too_close_to_tell": 1}}, "HSE06 against r²SCAN": {"on_each_member's_sign": {"agree": 2, "disagree": 0}, "on_each_pair's_order": {"agree": 0, "disagree": 0, "too_close_to_tell": 1}, "mean_difference": 3.05, "mean_absolute_difference_as_percent_of_the_mean_size": 5.7, "mean_absolute_difference_in_changes_between_members_as_percent_of_their_mean_size": null}, "PBEsol against r²SCAN": {"on_each_member's_sign": {"agree": 2, "disagree": 0}, "on_each_pair's_order": {"agree": 0, "disagree": 0, "too_close_to_tell": 1}, "mean_difference": 1.25, "mean_absolute_difference_as_percent_of_the_mean_size": 2.3, "mean_absolute_difference_in_changes_between_members_as_percent_of_their_mean_size": null}}}, {"quantity": "the guest's mean stiffness against being moved alone, as a change in per cent from that of the atom that it replaces", "methods_and_checks": ["Each value is from VASP's force constants in that method, our T-matrix for one defect, and phono3py's Boltzmann equation, with our own sum over the three lowest branches. HSE06 and PBEsol take part of their force constants from r²SCAN, so the three aren't independent. Scattering by free carriers is left out, and for dopants that give them the measured added resistivity is typically four times r²SCAN's. For other impurities r²SCAN's is typically off by a factor of 1.6, either way. Both missed our pass mark of 1.5."], "members": [{"member": "a charge of 0", "r²SCAN": -80.0, "HSE06": -81.0, "PBEsol": -80.0}, {"member": "a charge of −1", "note": "It's rough in every method, for a reason that its own record gives.", "r²SCAN": -79.0, "HSE06": -79.0, "PBEsol": -79.0}], "agreement": {"margin": 2.0, "all methods": {"on_each_member's_sign": {"agree": 2, "disagree": 0}, "on_each_pair's_order": {"agree": 0, "disagree": 0, "too_close_to_tell": 1}}, "HSE06 against r²SCAN": {"on_each_member's_sign": {"agree": 2, "disagree": 0}, "on_each_pair's_order": {"agree": 0, "disagree": 0, "too_close_to_tell": 1}, "mean_difference": -0.5, "mean_absolute_difference_as_percent_of_the_mean_size": 0.6, "mean_absolute_difference_in_changes_between_members_as_percent_of_their_mean_size": null}, "PBEsol against r²SCAN": {"on_each_member's_sign": {"agree": 2, "disagree": 0}, "on_each_pair's_order": {"agree": 0, "disagree": 0, "too_close_to_tell": 1}, "mean_difference": 0.0, "mean_absolute_difference_as_percent_of_the_mean_size": 0.0, "mean_absolute_difference_in_changes_between_members_as_percent_of_their_mean_size": null}}}]}